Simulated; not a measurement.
{"formula": "Ba2Sr2Au", "space_group": "P4/mmm", "property": "optical response and colour of a metal", "method": {"name": "r²SCAN", "program": "dft", "known_error": "In our tests on 21 metals, its reflectance near 633 nm missed the measured one by 4 percentage points in the median, but by 19 to 28 in copper, TiN and AuAl₂, and in an earlier test by 38 in VN."}, "notes": ["The spectrum is that of independent particles, without local fields or spin–orbit coupling. The free electrons' damping isn't calculated, but taken as 0.1 eV. The transitions between bands are smeared by 0.1 eV, and their lifetimes, which would smooth peaks and dips, are left out.", "A reflectance is a flat surface's at normal incidence, and the colour is that of its mirror reflection in daylight. They and ε are means over polarisations. The film is free-standing and has that mean ε, and the sunlight is AM1.5G. The sphere is far smaller than the wavelength, and a value for a range is a mean over photon energy. The dip is the lowest clear local minimum from 390 to 750 nm, and its place is only rough.", "r²SCAN puts the filled d bands of Au too high, so any transitions from them begin too low, in a true metal by some tenths of an eV.", "The lowest plasmon is taken as the first energy at which ε₁ rises through zero with an ε₂ under 2, or under 5 if that zero is sharp. The strongest peak of energy loss can lie far higher."], "values": {"unscreened_plasma_energy_of_free_electrons_eV": 2.4, "polarisation_of_plasmon_and_onset": "none, as they are those of the mean ε", "lowest_plasmon_eV": 3.95, "interband_onset_eV": null, "width_of_clear_window_above_plasmon_eV": 0.09, "reflectance_percent": {"450 nm": 50, "550 nm": 56, "633 nm": 63, "650 nm": 60}, "permittivity_at_633_nm": {"ε1": -7.5, "ε2": 9.5}, "dip_in_reflectance": {"wavelength_nm": 480, "reflectance_percent": 48}, "interband_ε2": {"0.5 eV": 42, "0.75 eV": 33, "1 eV": 25, "1.25 eV": 19, "1.5 eV": 14, "2 eV": 8.3, "3 eV": 4.2, "5 eV": 2.5}, "plasmonic_quality_−ε1/ε2_at_633_nm": 0.8, "colour_CIELAB": {"L*": 81, "a*": 5, "b*": 8, "C*": 9}, "sunlight_absorbed_by_an_opaque_piece_percent": 40, "daylight_through_a_10_nm_film_percent": 53, "width_of_hyperbolic_range_eV": 0.0, "absorption_of_a_small_sphere_in_water_um2_per_um3": {"400 to 700 nm": 49, "700 to 1350 nm": 8.6}, "mean_interband_ε2_from_800_to_2500_nm": 26}, "structure": {"cell": {"a": 6.298, "c": 6.476}, "sites": [["Ba", "1a", 0, 0, 0], ["Ba", "1c", 0.5, 0.5, 0], ["Sr", "2e", 0, 0.5, 0.5], ["Au", "1b", 0, 0, 0.5]], "relaxed_in": "r²SCAN", "starting_structure": "a calculated one from the Alexandria database"}, "ground_state": {"method": "r²SCAN", "program": "dft", "energy_above_hull_meV_per_atom": 14, "magnetic_order": "none"}, "notes_on_the_results": {"notes": ["The free electrons' plasma energy is 2.40 eV (2.4 across c and 2.5 along c). With the transitions between bands, the lowest plasmon lies at 3.95 eV, where the mean ε₁ rises through zero and ε₂, with the free electrons' part, is 0.81. By axis, the lowest plasmons are: 4.03 eV across c and 3.84 eV (a zero at 0.45 eV is too damped) along c.", "Up to 8 eV, the mean ε₂ of the transitions between bands has a local peak of 3.1 at 5.3 eV. It is already over 1 at 0.3 eV, the lowest energy that is looked at, so no onset is given. But it falls under 1 higher up. Counting only energies below 5 eV, it stays there longest from 3.54 eV, and that stretch ends at 4.03 eV. It stays under 1 from the plasmon up to 4.03 eV, which is a clear window of 0.09 eV, less than the transitions are smeared by.", "At 633 nm, depending on the polarisation, it reflects 64% across c and 59% along c, a contrast of 5 points.", "Between 0.5 and 5 eV, a small sphere of it in water absorbs with its most prominent peak at 3.38 eV, where its cross-section for each volume is 191 μm² per μm³ and ε is −3.0 + 1.5i for the polarisation that absorbs most. The sphere's plasmon needs ε₁ near −3.5 and a small ε₂.", "From 0.46 eV to 0.81 eV, ε₁ is negative for one polarisation and positive for another, and that is the widest of several such stretches. But to count as hyperbolic it has to be larger in size than ε₂ in both, and no such range is 0.05 eV wide. Within that stretch it comes nearest at 0.55 eV, where ε is −13 + 45i across c and 2.1 + 40i along c."]}, "run_times": {"this_property": ["r²SCAN single point with independent-particle optics (5 atoms, 250 k-points, 117 bands, k·p interpolation between the k-points): 65 s on 4 vCPUs (AMD EPYC)."]}}